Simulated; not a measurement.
{"formula": "Ba2Co3F10", "space_group": "C2/m", "property": "Bader charges", "method": {"name": "r²SCAN+U (U = 2.3 eV on Co), with Bader's analysis of the density", "program": "our DFT code", "known_error": "In our tests on over 100 crystals, our DFT code's and VASP's mean charges of an element differed by 0.01 e in the median, and by about 0.3 e at most, in perchlorates, where our DFT code's match a calculation with all the electrons."}, "notes": ["A Bader charge is not an oxidation state: in a salt it's usually smaller, and in an alloy it also counts how the atoms share the space.", "Our own script averages the atoms' charges, and gives any maximum of the density on a bond between two like atoms of a non-metal or metalloid to those atoms.", "The remaining notes are on the crystal's structure and ground state.", "In our tests on five chlorides and bromides, the gap in r²SCAN with a U was up to 1.5 eV too narrow. We have tested no fluoride, whose gap may be several eV too narrow.", "r²SCAN+U can choose the wrong magnetic order, or give one to a crystal that really has none."], "values": {"mean_charges_e": {"Ba": 1.75, "Co": 1.53, "F": -0.81}, "mean_basin_volumes_Å3": {"Ba": 22.9, "Co": 9.1, "F": 13.3}}, "structure": {"cell": {"a": 18.703, "b": 6.064, "c": 7.803, "beta": 111.41}, "sites": [["Ba", "4i", 0.1144, 0, 0.7189], ["Ba", "4i", 0.2197, 0, 0.3142], ["Co", "4g", 0, 0.2437, 0], ["Co", "4i", 0.3232, 0, 0.978], ["Co", "4i", 0.4248, 0, 0.5428], ["F", "4e", 0.25, 0.25, 0], ["F", "4h", 0, 0.2728, 0.5], ["F", "4i", 0.0148, 0, 0.1867], ["F", "4i", 0.2615, 0, 0.7117], ["F", "4i", 0.3637, 0, 0.2559], ["F", "4i", 0.483, 0, 0.818], ["F", "8j", 0.1127, 0.2353, 0.0302], ["F", "8j", 0.1496, 0.2581, 0.4728]], "relaxed_in": "r²SCAN+U (U = 2.3 eV on Co)", "starting_structure": "a calculated one from the Alexandria database"}, "ground_state": {"method": "r²SCAN+U", "program": "our DFT code", "energy_above_hull_meV_per_atom": 0, "magnetic_order": "antiferromagnetic"}, "run_times": {"this_property": ["Our DFT code, r²SCAN+U single point with Bader charges (60 atoms, 48 k-points, spin-polarised): 3.9 min on 16 vCPUs (AMD EPYC)."]}}